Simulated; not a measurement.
{"property": "hyperfine couplings of a paramagnetic defect, as ESR and ENDOR would see them", "host": "4H-SiC", "formula": "SiC", "defect": "F on a site of C next to P on a site of C", "symbol": "F_C–P_C", "charge": 1, "spin_S": "1/2", "lies_on": "the quasi-cubic site of C and the quasi-cubic site of C", "method": "Every coupling is calculated by DFT, and not measured, in the plane-wave PAW program VASP 6.6.1 (a patched build), with the tensors as in Szász, Hornos, Marsman and Gali (Phys. Rev. B 88, 075202). Each is under its method's name: the screened hybrid HSE06; DD-PBE0, an unscreened hybrid with a share of 1/ε∞ = 0.151 of exact exchange (with ε∞ from r²SCAN in our DFT code); the meta-GGA r²SCAN; or the GGA PBEsol. With less exact exchange a trapped carrier tends to spread further. The cell has 160 sites, on r²SCAN's lattice from our DFT code, with the Γ point alone, a cutoff of 400 eV and the PAW files C, F, P_GW and Si_GW. The starting structure and the spin came from an earlier search over sites, shapes and spins, in r²SCAN and HSE06 in our DFT code. HSE06 relaxed it at that spin, aiming at forces under 0.05 eV/Å. Each method was then made self-consistent at that one structure and spin, from HSE06's orbitals. To show the one k-point's error, which is probably smaller in the hybrids, PBEsol was also run on a 2×2×2 Monkhorst–Pack mesh. The contact term includes VASP's perturbative term for the core's polarisation at C and F, which VASP finds with a GGA's potential in every method. It leaves out the frozen core's polarisation at P and Si. The calculation is scalar-relativistic, with no spin–orbit coupling, and so has no g shift and no orbital term. It has no vibrations either. Nuclear spins, moments and abundances are from EasySpin's table, after Stone (IAEA INDC(NDS)-0658 and 0650).", "lab_check": "For nuclei other than transition-metal guests' own, the method passed its check against 73 measured couplings of 45 centres: HSE06's median error in a coupling's size was 7%, with 65 within 30%. DD-PBE0's was 7%, r²SCAN's 10% and PBEsol's 19%. HSE06's median error in 16 measured quadrupole couplings' sizes was 8%, and 58 of 71 centres had the point group of their source's model. Signs weren't checked, and many of the measured values were read from abstracts or from others' tables. Another 8 measured centres have no finished calculation.", "known_error": "In tests in HSE06 on a few centres, the largest coupling of the atom with the most spin changed by up to 7% in a cell twice as large (5 centres, in SiC, AlN, Si₃N₄ and HfO₂), by up to 3% with a higher cutoff and finer grids (9 centres), and by under 1% when relaxed further (10). In the first two of those tests, weaker couplings changed by up to 11% and 6%. All of those were at the Γ point. For five more centres in smaller cells of InGaZnO₄, In₂O₃ and ZnO, three of them at a mean-value point, the higher cutoff and finer grids changed none by over 4%. In narrower gaps the spin reaches further, and the errors are larger: for Se⁺ in Si, in PBEsol, 512 sites on a mesh changed the nearest Si's coupling by about 20%, and a weaker one by over a factor of two. Each PAW file was tested on a few small radicals or free ions, against all-electron X2C in PySCF in the same functional, with the coupling's operator by our own code. Each isotope below has VASP's error in a for the worst test with s-like spin, and for the worst with pure p or d spin, whose a comes from polarisation alone, where there was such a test. Those errors are percentages of the all-electron HSE06 value, and a positive one lies on the side away from zero. With p or d spin, much of r²SCAN's and PBEsol's difference from HSE06 in a is this error in the core's treatment, so b and the atoms' spins compare the functionals more fairly. The field gradients weren't tested in that way. Quadrupole couplings of B, Zn, Ga, Ge and In may be somewhat off. Searching 61 defects again, with three times the random moves, found a lower state at 7 of their 183 stable charges (4%).", "definitions": "Couplings are for H = S·A·I, with the state's whole spin S, and include the sign of the isotope's magnetic moment. The isotropic part a is the contact term. The axial part b is half of the dipolar principal value of largest size, so an axial tensor has a + 2b along its axis and a − b across it. At g = 2, 28.0 MHz splits a line by 1 mT. Vzz is the electric field gradient's principal value of largest size, and η is |Vxx − Vyy|/|Vzz|. In the methods other than HSE06, b and Vzz are from the principal values whose axes lie nearest to HSE06's. An atom's spin is the net spin, in electrons, of all the space that is nearer to it than to any other atom, so a vacancy's is shared among its neighbours. The parts by angular momentum are those within its PAW sphere, which misses much of a diffuse orbital and can take in some of a neighbour's. Places are in Å from the defect's middle. They and the axes are in the Cartesian frame of the primitive cell below. A small v is a vacancy.", "structure_in_HSE06": {"in_words": "One F lies 0.82 Å from a 4-fold site of C, with 1 Si at 1.63 Å. One P lies on a 4-fold site of C, with 4 Si at 2.16 to 2.24 Å. Those two atoms are 2.98 Å apart. Of the host's other atoms, these have drawn together: Si–Si from 3.08 to 2.48 Å.", "atoms_as_element_x_y_z_spin": ["F 0.56 1.33 -0.38 0.06", "P -0.56 -1.33 0.38 0.02", "Si 0.80 1.19 -1.98 0.01", "Si -2.42 -0.49 1.09 0.00", "Si -0.69 -1.48 -1.78 0.00", "Si -0.67 -3.41 1.07 0.00", "Si -0.85 2.12 1.16 0.41", "Si 1.24 -0.30 1.21 0.07", "Si 2.42 1.88 1.14 0.05", "C 0.83 3.00 -2.27 0.00", "C -0.76 0.29 -2.32 0.00"]}, "spin_on_all_atoms_by_element": {"HSE06": {"C": 0.25, "F": 0.06, "P": 0.02, "Si": 0.67}, "DD-PBE0": {"C": 0.25, "F": 0.06, "P": 0.02, "Si": 0.67}, "r²SCAN": {"C": 0.25, "F": 0.06, "P": 0.02, "Si": 0.67}, "PBEsol": {"C": 0.28, "F": 0.05, "P": 0.02, "Si": 0.65}, "PBEsol on the mesh": {"C": 0.27, "F": 0.05, "P": 0.02, "Si": 0.66}}, "isotopes": {"¹⁹F": {"I": "1/2", "γ/2π_MHz/T": 40.078, "natural_abundance_percent": 100.0, "tests_on_radicals": {"with s-like spin": {"all_electron_a_in_HSE06_MHz": 999, "VASP's_error_percent": {"HSE06": -1, "r²SCAN": 7, "PBEsol": 0}}, "with pure p spin": {"all_electron_a_in_HSE06_MHz": 153, "VASP's_error_percent": {"HSE06": 32, "r²SCAN": 205, "PBEsol": 59}}, "VASP's_error_in_b_in_HSE06_percent": 1}}, "³¹P": {"I": "1/2", "γ/2π_MHz/T": 17.251, "natural_abundance_percent": 100.0, "tests_on_radicals": {"with s-like spin": {"all_electron_a_in_HSE06_MHz": 1159, "VASP's_error_percent": {"HSE06": 2, "r²SCAN": -4, "PBEsol": 3}}, "with pure p spin": {"all_electron_a_in_HSE06_MHz": 131, "VASP's_error_percent": {"HSE06": 14, "r²SCAN": -21, "PBEsol": 31}}, "VASP's_error_in_b_in_HSE06_percent": -1}}, "²⁹Si": {"I": "1/2", "γ/2π_MHz/T": -8.465, "natural_abundance_percent": 4.6832, "tests_on_radicals": {"with s-like spin": {"all_electron_a_in_HSE06_MHz": -416, "VASP's_error_percent": {"HSE06": 1, "r²SCAN": -5, "PBEsol": 2}}, "with pure p spin": {"all_electron_a_in_HSE06_MHz": -145, "VASP's_error_percent": {"HSE06": 3, "r²SCAN": -15, "PBEsol": 8}}, "VASP's_error_in_b_in_HSE06_percent": -1}}, "¹³C": {"I": "1/2", "γ/2π_MHz/T": 10.708, "natural_abundance_percent": 1.07, "tests_on_radicals": {"with s-like spin": {"all_electron_a_in_HSE06_MHz": 288, "VASP's_error_percent": {"HSE06": 1, "r²SCAN": 9, "PBEsol": 5}}, "with pure p spin": {"all_electron_a_in_HSE06_MHz": 83.2, "VASP's_error_percent": {"HSE06": 5, "r²SCAN": 40, "PBEsol": 19}}, "VASP's_error_in_b_in_HSE06_percent": 3}}}, "about_the_shells": "No symmetry was imposed on the runs. The approximate point group has those of the crystal's operations that keep the nearby atoms within 0.07 Å (0.2 Å in a flexible network, if its bonds match), and the main spins and their couplings within 15%, in HSE06 or on a mesh if one was run. Spins and tensors are averaged over it, since the supercell and its k-point often have less symmetry than the defect. Where they split like nuclei by more than that, the group found is too low. A shell is the nuclei of one element that lie about as far from the defect's middle and whose principal values match within about 5% of the largest, by symmetry or by chance. Its values are their mean, and its place, neighbours and axis are those of one of them. Only the defect's own atoms, those with the most spin and the most strongly coupled are given, and none that lies nearly as close to the defect's image in the next cell. The values are for one frozen structure, whose spin can be gathered on fewer atoms than ESR finds. A real centre that hops or tunnels between like distortions shows their average, and one on another of the host's sites may differ.", "approximate_point_group": "C1", "shells": [{"nucleus": "¹⁹F", "count": 1, "role": "the defect's own", "place_Å": "0.56 1.33 -0.38", "from_the_nearest_atom_with_the_most_spin_Å": 2.23, "neighbours": "1 Si at 1.63 Å", "spin_on_each_atom": {"HSE06": 0.063, "DD-PBE0": 0.06, "r²SCAN": 0.06, "PBEsol": 0.054, "PBEsol on the mesh": 0.054}, "spin_in_its_sphere_in_HSE06": {"s": 0.005, "p": 0.019}, "isotropic_a_MHz": {"HSE06": 530, "DD-PBE0": 506, "r²SCAN": 562, "PBEsol": 432, "PBEsol on the mesh": 445}, "core's_part_of_a_in_HSE06_MHz": -22.5, "axial_b_MHz": {"HSE06": 51.5, "DD-PBE0": 49.2, "r²SCAN": 51.6, "PBEsol": 42.2, "PBEsol on the mesh": 42.4}, "principal_values_in_HSE06_MHz": [633, 481, 476], "axis_of_b_in_HSE06": "-0.66 0.28 0.70"}, {"nucleus": "³¹P", "count": 1, "role": "the defect's own", "place_Å": "-0.56 -1.33 0.38", "from_the_nearest_atom_with_the_most_spin_Å": 3.54, "neighbours": "4 Si at 2.16 to 2.24 Å", "spin_on_each_atom": {"HSE06": 0.02, "DD-PBE0": 0.02, "r²SCAN": 0.021, "PBEsol": 0.022, "PBEsol on the mesh": 0.019}, "spin_in_its_sphere_in_HSE06": {"s": 0.003, "p": 0.009, "d": 0.001}, "isotropic_a_MHz": {"HSE06": 53.8, "DD-PBE0": 55.1, "r²SCAN": 59.6, "PBEsol": 59.5, "PBEsol on the mesh": 54.3}, "axial_b_MHz": {"HSE06": 6.31, "DD-PBE0": 6.48, "r²SCAN": 6.42, "PBEsol": 6.77, "PBEsol on the mesh": 5.75}, "principal_values_in_HSE06_MHz": [66.5, 47.8, 47.3], "axis_of_b_in_HSE06": "0.88 0.30 0.36"}, {"nucleus": "²⁹Si", "count": 1, "role": "the one with the most spin in HSE06", "place_Å": "-0.85 2.11 1.16", "neighbours": "3 C at 1.86 to 1.88 Å", "spin_on_each_atom": {"HSE06": 0.406, "DD-PBE0": 0.388, "r²SCAN": 0.407, "PBEsol": 0.335, "PBEsol on the mesh": 0.329}, "spin_in_its_sphere_in_HSE06": {"s": 0.044, "p": 0.165, "d": 0.004}, "isotropic_a_MHz": {"HSE06": -384, "DD-PBE0": -357, "r²SCAN": -424, "PBEsol": -297, "PBEsol on the mesh": -295}, "axial_b_MHz": {"HSE06": -55.0, "DD-PBE0": -53.0, "r²SCAN": -54.7, "PBEsol": -46.4, "PBEsol on the mesh": -45.1}, "principal_values_in_HSE06_MHz": [-494, -330, -327], "axis_of_b_in_HSE06": "0.81 -0.53 -0.25"}, {"nucleus": "¹³C", "count": 1, "place_Å": "-0.75 2.08 3.02", "from_the_nearest_atom_with_the_most_spin_Å": 1.86, "neighbours": "4 Si at 1.86 to 1.90 Å", "spin_on_each_atom": {"HSE06": 0.063, "DD-PBE0": 0.062, "r²SCAN": 0.06, "PBEsol": 0.059, "PBEsol on the mesh": 0.06}, "spin_in_its_sphere_in_HSE06": {"s": 0.006, "p": 0.02}, "isotropic_a_MHz": {"HSE06": 38.5, "DD-PBE0": 36.8, "r²SCAN": 44.5, "PBEsol": 32.9, "PBEsol on the mesh": 30.1}, "core's_part_of_a_in_HSE06_MHz": -3.51, "axial_b_MHz": {"HSE06": 4.73, "DD-PBE0": 4.61, "r²SCAN": 4.77, "PBEsol": 4.16, "PBEsol on the mesh": 4.54}, "principal_values_in_HSE06_MHz": [48.0, 34.5, 33.0], "axis_of_b_in_HSE06": "-0.51 0.31 0.80"}, {"nucleus": "¹³C", "count": 1, "place_Å": "2.45 -1.49 0.37", "from_the_nearest_atom_with_the_most_spin_Å": 4.95, "neighbours": "4 Si at 1.88 to 1.89 Å", "spin_on_each_atom": {"HSE06": 0.036, "DD-PBE0": 0.036, "r²SCAN": 0.038, "PBEsol": 0.037, "PBEsol on the mesh": 0.035}, "spin_in_its_sphere_in_HSE06": {"s": 0.004, "p": 0.021}, "isotropic_a_MHz": {"PBEsol": 26.5, "PBEsol on the mesh": 44.1}, "core's_part_of_a_in_HSE06_MHz": -3.88, "axial_b_MHz": {"HSE06": 3.95, "DD-PBE0": 4.0, "r²SCAN": 4.15, "PBEsol": 4.03, "PBEsol on the mesh": 2.99}, "principal_values_in_HSE06_MHz": [35.7, 23.9, 23.8], "axis_of_b_in_HSE06": "-0.65 0.67 0.35"}, {"nucleus": "¹³C", "count": 1, "place_Å": "3.97 1.14 0.37", "from_the_nearest_atom_with_the_most_spin_Å": 4.98, "neighbours": "4 Si at 1.87 to 1.89 Å", "spin_on_each_atom": {"HSE06": 0.026, "DD-PBE0": 0.026, "r²SCAN": 0.028, "PBEsol": 0.028, "PBEsol on the mesh": 0.026}, "spin_in_its_sphere_in_HSE06": {"s": 0.004, "p": 0.012}, "isotropic_a_MHz": {"HSE06": 27.6, "DD-PBE0": 28.0, "r²SCAN": 31.0, "PBEsol": 29.5}, "core's_part_of_a_in_HSE06_MHz": -1.93, "axial_b_MHz": {"HSE06": 2.33, "DD-PBE0": 2.38, "r²SCAN": 2.53, "PBEsol": 2.47, "PBEsol on the mesh": 2.25}, "principal_values_in_HSE06_MHz": [32.2, 25.4, 25.1], "axis_of_b_in_HSE06": "0.95 -0.04 -0.31"}, {"nucleus": "²⁹Si", "count": 1, "place_Å": "-3.82 2.08 1.00", "from_the_nearest_atom_with_the_most_spin_Å": 2.98, "neighbours": "4 C at 1.87 to 1.90 Å", "spin_on_each_atom": {"HSE06": 0.017, "DD-PBE0": 0.017, "r²SCAN": 0.015, "PBEsol": 0.017, "PBEsol on the mesh": 0.018}, "spin_in_its_sphere_in_HSE06": {"s": 0.002, "p": 0.002, "d": 0.004}, "isotropic_a_MHz": {"HSE06": -23.0, "DD-PBE0": -22.9, "r²SCAN": -23.1, "PBEsol": -22.3, "PBEsol on the mesh": -24.1}, "axial_b_MHz": {"HSE06": -1.11, "DD-PBE0": -1.06, "r²SCAN": -1.16, "PBEsol": -0.88, "PBEsol on the mesh": -0.9}, "principal_values_in_HSE06_MHz": [-25.2, -22.2, -21.5], "axis_of_b_in_HSE06": "-0.47 0.70 0.54"}, {"nucleus": "²⁹Si", "count": 1, "caution": "Some of these results are doubtful; see the notes after them.", "place_Å": "1.24 -0.30 1.21", "from_the_nearest_atom_with_the_most_spin_Å": 3.19, "neighbours": "2 C at 1.86 to 1.89 Å, 1 P at 2.24 Å and 1 Si at 2.48 Å", "spin_on_each_atom": {"HSE06": 0.074, "DD-PBE0": 0.076, "r²SCAN": 0.075, "PBEsol": 0.08, "PBEsol on the mesh": 0.08}, "spin_in_its_sphere_in_HSE06": {"s": 0.001, "p": 0.008, "d": 0.015}, "isotropic_a_MHz": {"HSE06": -3.14, "DD-PBE0": -4.74, "r²SCAN": -4.01, "PBEsol": -13.7, "PBEsol on the mesh": -35.9}, "axial_b_MHz": {"HSE06": -6.43, "DD-PBE0": -6.36, "r²SCAN": -7.37, "PBEsol": -5.99, "PBEsol on the mesh": -5.67}, "principal_values_in_HSE06_MHz": [-16.0, 5.77, 0.81], "axis_of_b_in_HSE06": "0.82 0.57 0.04", "notes_on_the_results": {"caution": ["Between the one k-point and the mesh, PBEsol differs by over a third in this shell's largest hyperfine coupling, so every method is rough there."]}}], "agreement_between_methods": {"about": "Each is against HSE06. The overlap is 1 − Σ|s − s′|/Σ(|s| + |s′|) over all atoms, and is 1 where their spins are the same. The counts and the mean are over the shells above that have a principal value of 5 MHz or more in HSE06, and the mean is of the changes' sizes, in the principal value whose axis lies nearest to that of HSE06's largest.", "DD-PBE0": {"overlap_of_the_atoms'_spins": 0.98, "shells_with_the_same_sign_of_a": "8 of 8", "same_strongest_shell": true, "mean_change_in_the_largest_principal_value_percent": 4}, "r²SCAN": {"overlap_of_the_atoms'_spins": 0.98, "shells_with_the_same_sign_of_a": "8 of 8", "same_strongest_shell": true, "mean_change_in_the_largest_principal_value_percent": 10}, "PBEsol": {"overlap_of_the_atoms'_spins": 0.92, "shells_with_the_same_sign_of_a": "8 of 8", "same_strongest_shell": true, "mean_change_in_the_largest_principal_value_percent": 17}}, "host_crystal": {"space_group": "P6_3mc", "primitive_cell_Å": ["3.0779 0.0000 0.0000", "-1.5390 2.6655 0.0000", "0.0000 0.0000 10.0772"], "supercell_matrix": [[0, 4, 0], [2, -1, -1], [-5, -2, 0]], "nearest_image_Å": 12.3}, "run_times": ["a rough start in PBEsol or PBEsol+U, an HSE06 relaxation, and the couplings in HSE06 and then in the three other methods, and in PBEsol on a mesh, in VASP (160 atoms): 4,755 s on 16 vCPUs (AMD EPYC)."]}